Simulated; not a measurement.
{"formula": "Cs2NiAtO6", "space_group": "C2/m", "property": "magnetic ground state among collinear orders", "method": {"name": "r²SCAN+U (U = 2.4 eV on Ni)", "program": "dft", "known_error": "On oxides and halides with a U in our tests, it told rightly whether a magnet has a net moment or is an antiferromagnet in 158 of 184, missed measured ordered moments by 0.3 μB on average, and gave an order to 10 of 11 that really have none."}, "notes": ["The moments are spins alone, and a site's is that within a sphere whose radius is about 0.4 of its atom's shortest bond.", "A label such as O2 counts that element's sites, in the structure's order.", "The values with spin–orbit coupling rest on a further run, with no atom moved and the spins started along c. All the others leave it out.", "Nearly all the compounds of At from which the hull is built are copies of like elements' compounds, so a missing competing phase is likelier than usual.", "Spin–orbit coupling, left out unless a result names it, is strong in At. In our r²SCAN tests it raised four astatides' formation energies by 0.2 eV per At atom, lowered KAtF₄'s by as much, and narrowed the astatides' gaps by up to 0.9 eV.", "In our tests on oxides, the gap in r²SCAN with a U missed measured ones by 0.5 eV on average, and was about as often too wide as too narrow.", "With a U, an order of the d orbitals can distort a crystal far more than it really does."], "caution": "Some of these results are doubtful; see the notes after them.", "values": {"magnetic_order": "antiferromagnetic", "kind_of_order_is_decided_in_this_method": true, "net_moment_μB_per_formula_unit": 0.0, "site_moments_μB": {"Ni": [0.96, -0.96], "O2": [0.04, -0.04], "O1": [0.1, -0.1]}, "with_spin_orbit": {"sizes_of_spin_moments_μB": {"Ni": 0.96}}, "without_it_on_the_same_k_points": {"sizes_of_spin_moments_μB": {"Ni": 0.96}}, "list_of_orders": [{"order": "the ground state's order (spins opposed in all of the Ni–Ni pairs at 5.33 Å, none at 6.44 Å and all at 6.51 Å)", "energy_meV_per_magnetic_atom": -1.4}, {"order": "spins opposed in all of the Ni–Ni pairs at 5.33 Å, all at 6.44 Å and half at 6.51 Å", "energy_meV_per_magnetic_atom": -1.4}, {"order": "spins opposed in all of the Ni–Ni pairs at 5.33 Å, none at 6.44 Å and none at 6.51 Å", "energy_meV_per_magnetic_atom": -1.4}, {"order": "parallel spins", "energy_meV_per_magnetic_atom": 0}]}, "structure": {"cell": {"a": 11.314, "b": 6.443, "c": 5.332, "beta": 91.67}, "sites": [["Cs", "4i", 0.3285, 0, 0.8118], ["Ni", "2a", 0, 0, 0], ["At", "2c", 0, 0, 0.5], ["O", "4i", 0.143, 0, 0.2962], ["O", "8j", 0.0599, 0.1989, 0.7704]], "relaxed_in": "r²SCAN+U (U = 2.4 eV on Ni)", "starting_structure": "a guess, made by putting other elements into another crystal's structure, with its cell estimated from like compounds, by learned potentials and a fit to DFT's volumes"}, "ground_state": {"method": "r²SCAN+U", "program": "dft", "energy_above_hull_meV_per_atom": 142}, "notes_on_the_results": {"notes": ["By their coarse meshes of k-points, the list's energies can be several meV off.", "The crystal's relaxation began in space group P-3m1 with 10 atoms in the primitive cell, and didn't keep that symmetry.", "Spins are opposed in all of the Ni–Ni pairs at 5.33 Å and in none at 6.44 Å.", "This is the lowest state found from seven collinear starts. The list's distances and energies, per Ni, are from rougher runs with fewer k-points, on the structure relaxed from parallel spins. With the full k-points, and relaxed only where that promised a gain, this state lies 1.3 meV per Ni below parallel spins. Relaxing this order promised next to no gain, so its structure is the one to which the parallel start relaxed. The list leaves out further states, from 0.0 up.", "The electrons with a U may settle in several states, and this is the lowest that a search found in this cell. The orbitals with a U have less symmetry than the starting structure, and the atoms were free to follow."]}}